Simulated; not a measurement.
{"molecule": "AsH(CF3)", "what": "The cross section and rate for the ionisation of hydrido(trifluoromethyl)arsenic by electrons, with its polarisability, in the gas", "formula": "CHAsF3", "ligands": {"CF3": "trifluoromethyl"}, "about": "Each species is calculated as one molecule in vacuum, in its lowest form found. Molecules are chosen to fill series, and some have never been made.", "series": ["The ions of MH(CF3), in the gas", "The ions of AsHX, in the gas", "The ions of AsHₙ(CF3), in the gas", "The ions of AsH₂₋ₙ(CF3)ₙ, in the gas"], "method": {"structure": "The lowest form found of the neutral, a doublet, from starts that the learned potential OrbMol-v2 proposed. It was relaxed in ωB97X-D3(BJ), in PySCF.", "cross_section": "The binary-encounter-Bethe (BEB) model of Kim and Rudd (Phys. Rev. A 50, 3954), a formula with no fitted constant, on the binding and kinetic energies of Hartree–Fock orbitals from PySCF 2.15.1. Those are in def2-TZVP. The level with the largest share (95%) of the orbital that ωB97X-D3(BJ)'s ion lacks is moved to ωB97M-V's vertical ionisation energy, as is any that lies above that, and the others keep Hartree–Fock's energies, which are often too deep. The rates depend strongly on those levels, so they're rougher than the peak. It's the total over all the ions that a collision gives, but leaves out excitation followed by autoionisation. Orbitals of like energies are listed together. Atoms beyond Ne have that basis uncontracted, and SBKJC core potentials, after Huo and Kim (Chem. Phys. Lett. 319, 576). Ionisation from those cores is left out.", "on_G₀W₀'s_levels": "The same sum, on ωB97X-D3(BJ)'s orbitals in that basis, with their binding energies from PySCF's G₀W₀ (density-fitted, by analytic continuation), and with no level moved. Each estimates a band of the photoelectron spectrum, without spin–orbit coupling, though beyond about 20 eV a real band often breaks up into satellites. Levels that DFT puts deeper than 40 eV only keep DFT's energies, and are marked so. A level's make-up is Löwdin's, in the free atoms' orbitals. Each spin has levels of its own, which only roughly stand for the ion's multiplets.", "dipole_and_polarisability": "ωB97M-V without its VV10 term, in PySCF, with all electrons in x2c-TZVPPall and diffuse functions. The polarisability is the electronic part alone, from the dipole in small static fields."}, "checks_against_measurements": ["On 13 measured peak cross sections of main-group molecules (etchants, CO2 and halides of Si, Ga, Ge and Sn), BEB on Hartree–Fock's levels is off by a mean of 1.54 Å² (20.6%), and it misses the limits that were set beforehand (20% in values, 50% in their differences, and 85% of those with the right sign). Its mean signed error is -9.8%, and its largest is 3.71 Å². Its differences between related molecules are 38% off, and 10 of the 11 that are clearly not zero have the right sign. On those 13, BEB on G₀W₀'s levels is off by 22.7%, and misses the limits too. On 7 more (alcohols, oxides of nitrogen and C2H2), which are too few to judge, the two are off by 12.5% and 20.6%, or 16.1% and 19.5% with a rough value for SiMe4.", "The rates, and the cross sections away from the peak, aren't checked.", "On 240 measured photoelectron bands up to 20 eV, of 50 small closed-shell molecules with no metal (matched in order), G₀W₀ is off by a mean of 0.24 eV (1.6%) and at most 1.0 eV, which passes the limit of 3% that was set beforehand. On 58 measured first bands of closed shells, many with heavy atoms, G₀W₀ is off by a mean of 0.15 eV (1.3%) and at most 0.5 eV, which passes the limit of 3% that was set beforehand. Radicals' aren't checked.", "On 16 measured polarisabilities (of hydrides, halides, three metallocenes and OsO4), ωB97M-V is off by a mean of 0.31 Å³ (3.6%), which passes the limit of 6% that was set beforehand, as do its trends. It had no case like this one, so this counts as unchecked."], "vertical_ionisation_energy_eV": {"ωB97M-V": 9.78, "PBE0-D3(BJ)": 9.9, "r²SCAN-D4": 10.0, "B2GP-PLYP-D3(BJ)": 9.85, "CCSD(T)": 9.85}, "Hartree–Fock_orbitals_[binding_eV,kinetic_eV,electrons]": [[10.5, 15.6, 1, "moved to the ionisation energy"], [11.6, 24.3, 1], [12.1, 27.7, 1], [13.8, 37.9, 2], [17.7, 94.5, 2], [18.1, 90.8, 4], [19.3, 84.6, 4], [19.7, 45.9, 1], [20.5, 56.0, 1], [22.3, 75.6, 4], [23.3, 45.7, 1], [24.1, 42.5, 1], [26.6, 71.5, 1], [26.9, 62.3, 1], [44.4, 105.3, 4], [46.9, 91.6, 2], [313.0, 436.5, 2], [716.7, 1013.4, 6]], "BEB_cross_section_Å²": {"10 eV": 0.0216, "12 eV": 0.247, "15 eV": 0.879, "20 eV": 2.0, "30 eV": 4.34, "50 eV": 6.71, "70 eV": 7.54, "100 eV": 7.74, "200 eV": 6.69, "500 eV": 4.24, "1000 eV": 2.66}, "its_peak": {"eV": 94, "Å²": 7.75}, "BEB_rate_coefficient_for_Maxwellian_electrons_m³_per_s": {"kT = 2 eV": {"value": 1.4e-16, "with_the_methods'_highest_and_lowest_ionisation_energies": [1.3e-16, 1.4e-16]}, "kT = 3 eV": {"value": 1.2e-15, "with_the_methods'_highest_and_lowest_ionisation_energies": [1.1e-15, 1.2e-15]}, "kT = 5 eV": {"value": 7.8e-15, "with_the_methods'_highest_and_lowest_ionisation_energies": [7.6e-15, 7.8e-15]}, "kT = 10 eV": {"value": 4.4e-14, "with_the_methods'_highest_and_lowest_ionisation_energies": [4.3e-14, 4.4e-14]}}, "on_G₀W₀'s_levels": {"G₀W₀_levels_[binding_eV,kinetic_eV,electrons,make-up]": [[9.9, 17.1, 1, "95% As 4p"], [11.3, 33.7, 1, "52% As 4p"], [11.7, 37.1, 1, "50% As 4p, 20% F 2p"], [13.0, 38.2, 2, "34% As 4p, 26% H 1s"], [15.3, 96.5, 2, "100% F 2p"], [15.9, 90.5, 4, "97% F 2p"], [16.9, 85.1, 4, "99% F 2p"], [18.1, 52.5, 2, "52% F 2p, 22% As 4s"], [20.1, 77.2, 4, "75% F 2p"], [21.1, 42.6, 1, "34% F 2p, 30% As 4s"], [21.6, 49.2, 1, "38% F 2p, 30% As 4s"], [23.6, 54.7, 1, "30% F 2p, 23% As 4s"], [23.6, 65.9, 1, "39% F 2p, 21% C 2s"], [38.2, 105.8, 4, "82% F 2s"], [40.8, 90.0, 2, "69% F 2s, 20% C 2s"], [286.5, 436.0, 2, "100% C 1s", "DFT's"], [674.8, 1012.8, 6, "100% F 1s", "DFT's"]], "BEB_cross_section_Å²": {"10 eV": 0.00729, "12 eV": 0.24, "15 eV": 0.894, "20 eV": 2.35, "30 eV": 5.1, "50 eV": 7.73, "70 eV": 8.62, "100 eV": 8.82, "200 eV": 7.58, "500 eV": 4.78, "1000 eV": 2.99}, "its_peak": {"eV": 92, "Å²": 8.83}, "BEB_rate_coefficient_for_Maxwellian_electrons_m³_per_s": {"kT = 2 eV": 1.5e-16, "kT = 3 eV": 1.3e-15, "kT = 5 eV": 8.8e-15, "kT = 10 eV": 5.1e-14}, "agreement": "Its first level, at 9.92 eV, is 1% above ωB97M-V's vertical ionisation energy without its spin–orbit shift. Its peak is 14% above that on Hartree–Fock's levels, and its rate at kT = 3 eV is 7% above theirs."}, "in_ωB97M-V": {"dipole_moment_D": 1.99, "mean_polarisability_Å³": 7.02}, "atoms_in_ωB97X-D3(BJ)_Å": "As 0.000 0.000 0.000; H -0.789 0.748 1.061; F 1.856 -1.877 0.862; C 0.985 -1.014 1.417; F 1.692 -0.201 2.224; F 0.157 -1.731 2.200", "run_times": ["ωB97X-D3(BJ) relaxations of a neutral species, with its vibrations, and its single points in four functionals and with spin–orbit coupling, and its ions at that structure, its Hartree–Fock orbitals and its dipole in small fields, in PySCF (6 atoms): 599 s on 4 vCPUs (AMD EPYC).", "ωB97X-D3(BJ) single points of a neutral and its cation, with the neutral's Hartree–Fock orbitals and G0W0 levels, in PySCF (6 atoms): 57 s on 4 vCPUs (Intel Xeon)."]}